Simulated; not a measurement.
{"formula": "BaLa2PtO5", "space_group": "P4/mbm", "property": "surface energy and band edges", "of": {"face": "(1 1 0)", "termination": "La, with half a plane of Ba2O2 at 0.73 Å and 2 O at 1.79 Å beneath it as cut"}, "method": {"name": "r²SCAN on a slab, with HSE06 for the band edges that are marked so", "program": "dft", "known_error": "In our tests on ten faces, ionisation energies were on average 0.4 eV off in HSE06 and 0.8 in r²SCAN, and up to 1.1 and 1.7 too low (MgO), and seven faces' affinities 0.3 and 0.4 eV off on average, and up to 0.9 and 1.2; the surface energy is untested."}, "notes": ["The band edges are the crystal's own, and leave out the face's states in the gap.", "The cut isn't flat, but goes round some atoms.", "The cut breaks 20.7 La–O (2.55 to 2.67 Å) and 13.8 Ba–O (3.04 Å) bonds per nm², for the two new faces together.", "The slab is bare and stoichiometric. A learned potential (PET-OMat) chose its cut and starting positions, from which r²SCAN relaxed it, with its middle held. A reconstruction may have been missed.", "The remaining notes are on the crystal's structure and ground state.", "In our tests on compounds of Rh, Ir, Pd, Pt or Au with oxygen or a halogen, the gap in r²SCAN was typically 30 to 50% narrower than HSE06's, which may itself be too wide.", "With spin–orbit coupling a gap in r²SCAN is usually too narrow, so it needn't be nearer the real one than the gap without."], "caution": "Some of these results are doubtful; see the notes after them.", "structure": {"cell": {"a": 6.908, "c": 5.945}, "sites": [["Ba", "2a", 0, 0, 0], ["La", "4h", 0.1753, 0.6753, 0.5], ["Pt", "2d", 0, 0.5, 0], ["O", "2b", 0, 0, 0.5], ["O", "8k", 0.3586, 0.8586, 0.2464]], "relaxed_in": "r²SCAN", "starting_structure": "a measured one from the Crystallography Open Database", "slab": {"atoms": 90, "thickness_A": 24.4, "surface_cell": {"a": 5.94, "b": 9.77, "gamma": 90.0}}}, "values": {"surface_energy_J_per_m2": 1.42, "ionisation_energy_eV": 1.6, "electron_affinity_eV": -1.11, "ionisation_energy_hse06_eV": 2.17, "electron_affinity_hse06_eV": -1.5, "gap_at_face_eV": 0.83, "empty_surface_states_below_conduction_bottom_eV": 1.87, "tensile_surface_stress_averaged_over_directions_N_per_m": 0.3, "outer_atoms_move_out_from_slab_middle_A": {"La": -0.1}}, "ground_state": {"method": "r²SCAN", "program": "dft", "energy_above_hull_meV_per_atom": 0, "magnetic_order": "none"}, "notes_on_the_results": {"notes": ["The ionisation energy lies outside the usual range, so it may be wrong.", "The lowest of the face's empty states lies only 0.76 eV under the vacuum level, and so may reach well outside the face.", "The values leave out spin–orbit coupling, which takes the crystal's gap from 2.71 to 2.57 eV, and can move both band edges.", "Another cut of this face gives 1.24 J/m²."]}, "run_times": {"this_property": ["The learned potential PET-OMat, first guess at the structure, which DFT may not use (18 atoms): 12 s on 4 vCPUs (AMD EPYC).", "The learned potential PET-OMat, screening and relaxations of candidate slabs, 3 runs (at most 128 atoms): from 94 s (1 face) to 5.9 min (13 faces) on 16 vCPUs (AMD EPYC), summing to 11 min.", "r²SCAN relaxation in a fixed cell, 10 runs (cell with vacuum): from 27 s (36 atoms, 9 k-points, 6 steps) to 4.5 min (180 atoms, 4 k-points, 6 steps) on 16 vCPUs (AMD EPYC), summing to 17 min.", "r²SCAN single point, 10 runs (cell with vacuum): from 27 s (36 atoms, 25 k-points) to 4.8 min (180 atoms, 6 k-points) on 16 vCPUs (AMD EPYC), summing to 14 min.", "r²SCAN single point, 10 runs: from 15 s (18 atoms, 54 k-points) to 80 s (54 atoms, 6 k-points, cell with vacuum) on 4 vCPUs (AMD EPYC), summing to 6.7 min.", "r²SCAN single point with band energies, 5 runs (cell with vacuum): from 86 s (54 atoms, 12 k-points, bands at 22 k-points) to 10 min (180 atoms, 6 k-points, bands at 12 k-points) on 16 vCPUs (AMD EPYC), summing to 19 min.", "r²SCAN single point with band energies, 2 runs (18 atoms, 36 k-points, bands at 1 k-point): 9 s each on 4 vCPUs (AMD EPYC).", "HSE06 single point with band energies (18 atoms, 36 k-points, bands at 4 k-points): 28 s on 16 vCPUs (AMD EPYC).", "HSE06 single point, 4 runs (cell with vacuum): from 8.8 min (36 atoms, 6 k-points) to 88 min (54 atoms, 4 k-points) on 16 vCPUs (AMD EPYC), summing to 2.3 h.", "HSE06 single point, out of memory (108 atoms, 4 k-points, cell with vacuum): 53 s on 16 vCPUs (AMD EPYC).", "Together these used 54 vCPU-hours.", "These runs were for 5 cuts of its faces together."]}}